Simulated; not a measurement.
{"formula": "RbBrCl2", "space_group": "R-3m", "property": "band gap", "method": {"name": "HSE06, without phonons or spin–orbit coupling, but for the values that name the coupling", "program": "dft", "known_error": "In our tests on 150 semiconductors to which it gave 1 to 4 eV, HSE06 missed the measured gap by 0.3 eV on average, and was up to about 1 eV too narrow in ionic ones."}, "notes": ["HSE06's band edges were sought on its k-mesh, at points where the ground state's bands lie at or near their edges, and where its own levels pointed to a narrower gap. So a place that symmetry doesn't fix is usually taken from those bands, and is only rough.", "Coordinates of k are in the reciprocal axes of the conventional cell."], "structure": {"cell": {"a": 5.932, "c": 11.512}, "sites": [["Rb", "3a", 0, 0, 0], ["Br", "3b", 0, 0, 0.5], ["Cl", "6c", 0, 0, 0.2913]], "relaxed_in": "r²SCAN+rVV10", "starting_structure": "a calculated one from the Alexandria database"}, "values": {"band_gap_eV": 3.49, "gap_type": "indirect", "valence_top_at": "zone-boundary point k = (0, 0.5, 1)", "conduction_bottom_at": "near k = (0, 0, 0.63)", "least_direct_gap_eV": 3.8, "least_direct_gap_at": "near k = (0, 0.61, 0.67)", "band_gap_with_spin_orbit_eV": 3.45}, "ground_state": {"method": "r²SCAN+rVV10", "program": "dft", "energy_above_hull_meV_per_atom": 0, "band_gap_eV": 2.53, "magnetic_order": "none"}, "notes_on_the_results": {"notes": ["The gap with spin–orbit coupling is HSE06's, less the 0.04 eV that the coupling takes from the gap in r²SCAN on this structure."]}, "run_times": {"this_property": ["HSE06 single point with band energies (4 atoms, 80 k-points, bands at 4 k-points): 10 s on 16 vCPUs (Intel Xeon).", "r²SCAN single point, 2 runs (4 atoms): 3 s (80 k-points) and 5 s (7×7×7 k-mesh) on 4 vCPUs (AMD EPYC).", "r²SCAN single point with band energies, 2 runs (4 atoms, 80 k-points): 4 s (bands at 74 k-points) and 4 s (bands at 35 k-points) on 4 vCPUs (AMD EPYC).", "r²SCAN+SOC single point with band energies (4 atoms, 80 k-points, with a search for the band edges over many further k-points): 3 s on 16 vCPUs (Intel Xeon).", "Together these used 4.5 vCPU-minutes.", "Of these, the runs added for a study of the band edges with spin–orbit coupling (methods run: r²SCAN, r²SCAN+SOC) used 1.9 vCPU-minutes.", "A calculation may also rest on runs that weren't added for it."]}}